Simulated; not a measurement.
{"formula": "NdTe2", "space_group": "P4/nmm", "property": "relaxed structure and ground state", "method": {"name": "PBE+D3", "program": "our DFT code", "in_general": "The crystal is relaxed with density functional theory in our DFT code, a plane-wave PAW code, using PBE+D3, with spin. That is PBE, a GGA functional, with the D3(BJ) correction for dispersion forces. DFT starts from a learned potential's guess (PET-MAD or PET-OMat) where that lies near the starting structure, and from the starting structure too where the guess goes far. A few collinear magnetic orders are tried wherever a moment survives, and the relaxation keeps the starting symmetry unless such an order lowers it. All this is at 0 K, for perfectly ordered crystals, without zero-point energy, spin–orbit coupling or a Hubbard U.", "caveats": ["Holding 4f in the core can leave false steps in formation energy against La and Lu, which keep it in the valence. We haven't measured them in PBE+D3. A frozen 4f shell overstates the lanthanides' contraction. In our r²SCAN tests against measured cells, insulators' volumes were typically 2% too large with Pr or Nd and 1 to 2% too small with Dy to Tm, against 0.5% too large with Y, La or Lu.", "Our PAW files hold the 4f electrons of Nd in the core, as those of a trivalent ion, so its 4f moments and levels are left out unless a method treats that shell by name."]}, "notes": ["Nd is calculated as trivalent, with its 4f electrons held in the core, so their moment and levels are left out. Its PAW file is pslibrary's, regenerated by Quantum ESPRESSO 7.5's atomic code with an added f projector that was set by agreement with VASP.", "Holding 4f in the core can leave false steps in formation energy against La and Lu, which keep it in the valence. We haven't measured them in PBE+D3. A frozen 4f shell overstates the lanthanides' contraction. In our r²SCAN tests against measured cells, insulators' volumes were typically 2% too large with Pr or Nd and 1 to 2% too small with Dy to Tm, against 0.5% too large with Y, La or Lu."], "values": {"volume_Å3_per_atom": 29.82, "density_g_per_cm3": 7.41, "formation_energy_eV_per_atom": -1.307, "band_gap_eV": 0.0, "magnetic_order_without_4f_moments": "none"}, "structure": {"origin_choice": 2, "cell": {"a": 4.45, "c": 9.035}, "sites": [["Nd", "2c", 0.25, 0.25, 0.2717], ["Te", "2a", 0.75, 0.25, 0], ["Te", "2c", 0.25, 0.25, 0.6306]], "relaxed_in": "PBE+D3", "starting_structure": "a calculated one from the Materials Project", "before_relaxation": {"space_group": "P4/nmm", "origin_choice": 2, "cell": {"a": 4.514, "c": 9.171}, "sites": [["Nd", "2c", 0.25, 0.25, 0.2721], ["Te", "2a", 0.75, 0.25, 0], ["Te", "2c", 0.25, 0.25, 0.6297]]}}, "notes_on_the_results": {"notes": ["Relaxed NdTe₂: space group P4/nmm, 6 atoms in the primitive cell, 29.82 Å³ per atom, 7.41 g/cm³", "Neighbours: Nd has 9 Te (1 at 3.24, 4 at 3.27 and 4 at 3.31 Å). Te1 has 4 Te at 3.15 Å and 4 Nd at 3.31 Å. Te2 has 5 Nd (1 at 3.24 and 4 at 3.27 Å).", "Formation energy: −1.307 eV per atom, from double hcp Nd (space group P6_3/mmc) and trigonal Te (space group P3_121).", "Magnetism: no moments. No lower state came from starting with parallel spins. Nd's 4f moment is left out, since its 4f electrons are held in the core.", "Band gap (PBE+D3): none, so it is a metal. The density of states at the Fermi level, averaged over about 0.1 eV, is 0.20 per eV per atom."]}, "run_times": {"this_calculation": ["The learned potential PET-OMat, first guess at the structure, which DFT may not use (6 atoms): 10 s on 4 vCPUs (AMD EPYC).", "Our DFT code, PBE+D3 single point, 5 runs (6 atoms): from 3 s (192 k-points, light settings) to 8 s (192 k-points, spin-polarised, light settings) on 4 vCPUs (AMD EPYC), summing to 28 s.", "Our DFT code, PBE+D3 relaxation, 2 runs (6 atoms, 5 steps): 16 s (196 k-points) and 27 s (486 k-points) on 4 vCPUs (AMD EPYC).", "Our DFT code, PBE+D3 single point with band energies (6 atoms, 294 k-points, bands at 126 k-points): 11 s on 4 vCPUs (AMD EPYC).", "s-dftd3, D3 dispersion energies at several volumes (6 atoms): 1 s on 4 vCPUs (Intel Xeon).", "Together these used 6.2 vCPU-minutes."]}}